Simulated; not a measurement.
{"formula": "CaCdGe", "space_group": "P-62m", "property": "electric field gradients and quadrupole couplings", "method": {"name": "r²SCAN", "program": "dft", "known_error": "In our tests on 74 crystals, 83 quadrupole couplings of various elements lay typically 10% from the measured ones, and within 25% four times in five, though small ones can be far off."}, "notes": ["The gradients are for atoms at rest. Vzz is the tensor's principal value of largest size. A coupling is the size of eQVzz/h, for the isotope's tabulated quadrupole moment Q (Stone, IAEA, INDC(NDS)-0833, 2021). A site's number counts its element's sites in the structure's order."], "caution": "Some of these results are doubtful; see the notes after them.", "structure": {"cell": {"a": 7.305, "c": 4.472}, "sites": [["Ca", "3f", 0.4189, 0, 0], ["Cd", "3g", 0.7454, 0, 0.5], ["Ge", "1a", 0, 0, 0], ["Ge", "2d", "1/3", "2/3", 0.5]], "relaxed_in": "r²SCAN", "starting_structure": "a calculated one from the Materials Project"}, "values": {"sites": {"Ca": {"Vzz_1e21_V_per_m2": 1.57, "asymmetry": 0.6, "Vzz_axis": "at right angles to c (towards a neighbouring Ge)", "isotope": "43Ca", "quadrupole_coupling_size_MHz": 1.55, "highest_NQR_line_MHz": 0.319}, "Cd": {"Vzz_1e21_V_per_m2": -4.62, "asymmetry": 0.49}, "Ge1": {"Vzz_1e21_V_per_m2": 8.1, "asymmetry": 0.0, "isotope": "73Ge", "quadrupole_coupling_size_MHz": 38.4, "highest_NQR_line_MHz": 6.4}, "Ge2": {"Vzz_1e21_V_per_m2": -12.7, "asymmetry": 0.0, "isotope": "73Ge", "quadrupole_coupling_size_MHz": 60.0, "highest_NQR_line_MHz": 10.0}}}, "ground_state": {"method": "r²SCAN", "program": "dft", "energy_above_hull_meV_per_atom": 0, "magnetic_order": "none"}, "notes_on_the_results": {"notes": ["At Cd, Ge1 and Ge2, a coarser mesh of k-points may change the gradient by up to a quarter, or by 0.04 × 10²¹ V/m² where it is small."]}, "run_times": {"this_property": ["r²SCAN single point with electric field gradients (9 atoms, 2,178 k-points): 21 s on 16 vCPUs (AMD EPYC).", "r²SCAN single point with electric field gradients (9 atoms, 1,134 k-points): 40 s on 4 vCPUs (AMD EPYC).", "Together these used 8.3 vCPU-minutes."]}}